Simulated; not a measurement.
{"formula": "GeSb4Te6S", "space_group": "P-3m1", "property": "band gap under pressure", "method": {"name": "r²SCAN+rVV10, from cells of slightly less and more volume with the shape and atoms relaxed, at 0 K", "program": "dft", "known_error": "In our tests of r²SCAN on nine mostly stiff crystals without moments, the gap's dE/d ln V was on average 1.0 eV from the measured one and its dE/dP 7 meV per GPa, though a soft crystal's error per GPa can be many times that."}, "notes": ["Its molecules, chains or layers are only weakly bound to one another, so the modulus, and any slope per GPa, is rough.", "The remaining notes are on the crystal's structure and ground state.", "Without spin–orbit coupling, a narrow gap in r²SCAN+rVV10 of a compound of Sb, Te, Hg or Tl can be too wide as well as too narrow.", "With spin–orbit coupling a gap in r²SCAN+rVV10 is usually too narrow, so it needn't be nearer the real one than the gap without."], "caution": "Some of these results are doubtful; see the notes after them.", "structure": {"cell": {"a": 4.217, "c": 23.745}, "sites": [["Ge", "1a", 0, 0, 0], ["Sb", "2d", "1/3", "2/3", 0.1566], ["Sb", "2d", "1/3", "2/3", 0.4313], ["Te", "2c", 0, 0, 0.229], ["Te", "2d", "1/3", "2/3", 0.6412], ["Te", "2d", "1/3", "2/3", 0.9288], ["S", "1b", 0, 0, 0.5]], "relaxed_in": "r²SCAN+rVV10", "starting_structure": "a calculated one, made by putting other elements into a structure from the Materials Project or the Crystallography Open Database and relaxing it with the learned potential PET-OMat"}, "values": {"gap_slope_with_pressure_meV_per_GPa": -141, "gap_slope_with_log_volume_eV": 4.36, "least_direct_gap_slope_with_log_volume_eV": 1.87, "hydrostatic_bulk_modulus_GPa": 30.8}, "ground_state": {"method": "r²SCAN+rVV10", "program": "dft", "energy_above_hull_meV_per_atom": 18, "band_gap_eV": 0.29, "band_gap_with_spin_orbit_eV": 0.0, "magnetic_order": "none"}, "notes_on_the_results": {"notes": ["With 1% less and more volume (steps of 0.01 in ln V), and the shape and atoms relaxed, the pressure changes by +0.32 and −0.29 GPa, which is a bulk modulus of 30.8 GPa. Each 1% of volume changes a by 0.17% and c by 0.66%.", "The r²SCAN+rVV10 gap changes by −45 meV when squeezed and by +42 meV when stretched, so dE/d ln V is 4.36 eV and dE/dP is −141.5 meV per GPa.", "The least direct gap changes by −20 meV when squeezed and by +18 meV when stretched, so its dE/d ln V is 1.87 eV and its dE/dP is −60.6 meV per GPa.", "Spin–orbit coupling closes the gap in r²SCAN+rVV10, so these values, which leave it out, may be far off."]}, "run_times": {"this_property": ["r²SCAN+rVV10 relaxation in a fixed cell, 5 runs (12 atoms, 144 k-points): from 6 s (1 step) to 19 s (5 steps) on 16 vCPUs (AMD EPYC), summing to 67 s.", "r²SCAN+rVV10 single point with band energies, 3 runs (12 atoms, 144 k-points): from 13 s (bands at 73 k-points) to 16 s (bands at 72 k-points) on 16 vCPUs (AMD EPYC), summing to 43 s.", "Together these used 29 vCPU-minutes."]}}